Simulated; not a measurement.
{"molecule": "Pd(CO)3", "what": "The cross section and rate for the ionisation of tricarbonylpalladium by electrons, with its polarisability, in the gas", "formula": "C3O3Pd", "ligands": {"CO": "carbonyl"}, "about": "Each species is calculated as one molecule in vacuum, in its lowest form found. Molecules are chosen to fill series, and some have never been made.", "series": ["The ions of M(CO)3, in the gas", "The ions of Pd(CO)ₙ, in the gas"], "method": {"structure": "The lowest form found of the neutral, a singlet, from starts that the learned potential OrbMol-v2 proposed. It was relaxed in ωB97X-D3(BJ), in PySCF.", "cross_section": "The binary-encounter-Bethe (BEB) model of Kim and Rudd (Phys. Rev. A 50, 3954), a formula with no fitted constant, on the binding and kinetic energies of Hartree–Fock orbitals from PySCF 2.15.1. Those are in def2-TZVP. The level with the largest share (99%) of the orbital that ωB97X-D3(BJ)'s ion lacks is moved to ωB97M-V's vertical ionisation energy, as is any that lies above that, and the others keep Hartree–Fock's energies, which are often too deep. The rates depend strongly on those levels, so they're rougher than the peak. It's the total over all the ions that a collision gives, but leaves out excitation followed by autoionisation. Orbitals of like energies are listed together. Atoms beyond Ne have that basis uncontracted, and SBKJC core potentials, after Huo and Kim (Chem. Phys. Lett. 319, 576). Ionisation from those cores is left out.", "on_G₀W₀'s_levels": "The same sum, on ωB97X-D3(BJ)'s orbitals in that basis, with their binding energies from PySCF's G₀W₀ (density-fitted, by analytic continuation), and with no level moved. Each estimates a band of the photoelectron spectrum, without spin–orbit coupling, though beyond about 20 eV a real band often breaks up into satellites. Levels that DFT puts deeper than 40 eV only keep DFT's energies, and are marked so. A level's make-up is Löwdin's, in the free atoms' orbitals.", "dipole_and_polarisability": "ωB97M-V without its VV10 term, in PySCF, with all electrons in x2c-TZVPPall and diffuse functions. The polarisability is the electronic part alone, from the dipole in small static fields."}, "checks_against_measurements": ["On 1 measured peak cross section of a transition metal's compound, BEB on Hartree–Fock's levels is off by 0.30 Å² (2.0%), but that is too few to judge. BEB on G₀W₀'s levels is off by 9.7%.", "The rates, and the cross sections away from the peak, aren't checked.", "On 23 measured first photoelectron bands of transition metals' compounds (mostly closed shells), G₀W₀ is off by a mean of 0.25 eV (2.6%) and at most 0.7 eV, which passes the limit of 5% that was set beforehand. Their deeper levels aren't checked.", "On 16 measured polarisabilities (of hydrides, halides, three metallocenes and OsO4), ωB97M-V is off by a mean of 0.31 Å³ (3.6%), which passes the limit of 6% that was set beforehand, as do its trends. It had no case like this one, so this counts as unchecked."], "vertical_ionisation_energy_eV": {"ωB97M-V": 9.05, "PBE0-D3(BJ)": 9.16, "r²SCAN-D4": 9.33, "B2GP-PLYP-D3(BJ)": 9.38, "CCSD(T)": 9.09}, "Hartree–Fock_orbitals_[binding_eV,kinetic_eV,electrons]": [[10.1, 67.9, 4, "moved to the ionisation energy"], [11.0, 74.1, 2], [11.9, 79.1, 4], [17.5, 53.2, 12], [17.9, 53.2, 4], [18.4, 47.9, 2], [22.1, 69.9, 6], [41.4, 78.2, 6], [68.7, 70.2, 6], [108.0, 44.6, 2], [309.8, 436.2, 6], [562.3, 794.4, 6]], "BEB_cross_section_Å²": {"10 eV": 0.187, "12 eV": 0.666, "15 eV": 1.69, "20 eV": 3.6, "30 eV": 7.58, "50 eV": 11.4, "70 eV": 12.8, "100 eV": 13.1, "200 eV": 11.3, "500 eV": 7.15, "1000 eV": 4.46}, "its_peak": {"eV": 94, "Å²": 13.1}, "BEB_rate_coefficient_for_Maxwellian_electrons_m³_per_s": {"kT = 2 eV": {"value": 3.4e-16, "with_the_methods'_highest_and_lowest_ionisation_energies": [2.9e-16, 3.4e-16]}, "kT = 3 eV": {"value": 2.4e-15, "with_the_methods'_highest_and_lowest_ionisation_energies": [2.2e-15, 2.4e-15]}, "kT = 5 eV": {"value": 1.5e-14, "with_the_methods'_highest_and_lowest_ionisation_energies": [1.4e-14, 1.5e-14]}, "kT = 10 eV": {"value": 7.7e-14, "with_the_methods'_highest_and_lowest_ionisation_energies": [7.5e-14, 7.7e-14]}}, "on_G₀W₀'s_levels": {"G₀W₀_levels_[binding_eV,kinetic_eV,electrons,make-up]": [[9.1, 67.8, 4, "57% Pd 4d"], [9.4, 73.7, 2, "83% Pd 4d"], [10.1, 78.6, 4, "92% Pd 4d"], [15.5, 55.0, 4, "26% O 2p, 25% C 2s"], [16.3, 53.9, 14, "59% O 2p, 28% C 2p"], [19.4, 69.1, 6, "52% O 2p, 21% C 2s"], [35.4, 79.4, 6, "57% O 2s"], [60.7, 70.8, 6, "99% Pd 4p", "DFT's"], [96.0, 45.4, 2, "97% Pd 4s", "DFT's"], [283.3, 435.4, 6, "99% C 1s", "DFT's"], [525.7, 793.7, 6, "100% O 1s", "DFT's"]], "BEB_cross_section_Å²": {"10 eV": 0.233, "12 eV": 1.09, "15 eV": 2.3, "20 eV": 4.96, "30 eV": 9.53, "50 eV": 13.7, "70 eV": 15.0, "100 eV": 15.2, "200 eV": 13.0, "500 eV": 8.09, "1000 eV": 5.03}, "its_peak": {"eV": 89, "Å²": 15.3}, "BEB_rate_coefficient_for_Maxwellian_electrons_m³_per_s": {"kT = 2 eV": 4.9e-16, "kT = 3 eV": 3.4e-15, "kT = 5 eV": 2e-14, "kT = 10 eV": 9.9e-14}, "agreement": "Its first level, at 9.06 eV, is 1% below ωB97M-V's vertical ionisation energy without its spin–orbit shift. Its peak is 17% above that on Hartree–Fock's levels, and its rate at kT = 3 eV is 41% above theirs."}, "in_ωB97M-V": {"dipole_moment_D": 0.0, "mean_polarisability_Å³": 11.5}, "atoms_in_ωB97X-D3(BJ)_Å": "Pd 0.000 0.000 0.000; C -0.666 0.045 -1.871; O -1.042 0.071 -2.938; C 1.576 1.094 0.514; O 2.475 1.717 0.805; C -0.901 -1.139 1.356; O -1.411 -1.787 2.131", "run_times": ["ωB97X-D3(BJ) relaxations of a neutral species, with its vibrations, and its single points in four functionals and with spin–orbit coupling, and its ions at that structure, its Hartree–Fock orbitals and its dipole in small fields, in PySCF (7 atoms): 469 s on 8 vCPUs (AMD EPYC).", "ωB97X-D3(BJ) single points of a neutral and its cation, with the neutral's Hartree–Fock orbitals and G0W0 levels, in PySCF (7 atoms): 65 s on 4 vCPUs (AMD EPYC)."]}